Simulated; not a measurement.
{"formula": "Cu7Ag", "space_group": "Cmmm", "property": "plasma frequency and Fermi velocity", "method": {"name": "r²SCAN", "program": "The DFT code and BoltzTraP2 26.3.1", "known_error": "In our tests on 28 metals, its plasma frequencies missed the measured ones by 13% in the median and were mostly too high, most of all in the magnets Fe and FeSn, at 1.7 and 2.6 times the measured."}, "notes": ["BoltzTraP2 interpolated the bands from 6336 irreducible k-points. The sums over the Fermi surface are at 300 K, without spin–orbit coupling. The plasma frequency is Drude's, unscreened. All electrons are taken to have one mean free path λ, which isn't calculated. Correlations that make electrons heavier are left out."], "structure": {"cell": {"a": 7.143, "b": 10.441, "c": 2.622}, "sites": [["Cu", "2a", 0, 0, 0], ["Cu", "4i", 0, 0.2505, 0], ["Cu", "8q", 0.2366, 0.1296, 0.5], ["Ag", "2b", 0.5, 0, 0]], "relaxed_in": "r²SCAN", "starting_structure": "a calculated one from the Open Quantum Materials Database"}, "values": {"plasma_frequency_eV": 8.39, "rms_fermi_velocity_1e5_m_per_s": 10.8, "resistivity_times_mean_free_path_1e-16_ohm_m2": 7.76, "lowest_plasma_frequency_eV": 8.25, "highest_plasma_frequency_eV": 8.47, "resistivity_times_mean_free_path_along_best_axis_1e-16_ohm_m2": 7.46, "resistivity_times_mean_free_path_along_worst_axis_1e-16_ohm_m2": 8.1}, "ground_state": {"method": "r²SCAN", "program": "dft", "energy_above_hull_meV_per_atom": 60, "magnetic_order": "none"}, "notes_on_the_results": {"notes": ["The plasma frequency is 8.47 eV along c, 8.45 along b and 8.25 along a, with a root mean square of 8.39. On their own k-mesh, these sums have 0.28 states per eV and atom at the Fermi level.", "The resistivity times λ is 7.46 × 10⁻¹⁶ Ω m² along c, 7.73 along b and 8.10 along a, with a harmonic mean of 7.76.", "The remaining notes are on the crystal's structure and ground state.", "Another structure of this formula, one from OQMD in space group Pmmm, lies 9 meV per atom below the crystal."]}, "run_times": {"this_property": ["r²SCAN single point with band energies (8 atoms, 432 k-points, bands at 140 k-points): 22 s on 4 vCPUs (AMD EPYC).", "r²SCAN single point with band energies, 16 runs (8 atoms, 432 k-points): from 11 s (bands at 350 k-points) to 21 s (bands at 880 k-points) on 16 vCPUs (AMD EPYC), summing to 4.1 min.", "BoltzTraP2, band interpolation and Boltzmann transport, 4 runs (8 atoms): from 14 s (8 bands, 880 irreducible k-points) to 41 s (8 bands, 2,353 irreducible k-points) on 4 vCPUs (AMD EPYC), summing to 88 s.", "BoltzTraP2, band interpolation and Boltzmann transport (8 atoms, 8 bands, 6,336 irreducible k-points): 2.1 min on 32 vCPUs (Intel Xeon).", "Together these used 2.3 vCPU-hours."]}}